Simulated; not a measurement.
{"material": "amorphous SiO₂/largely crystalline HfO₂ with an oxide layer of 50% Nb and 50% Tm, at 10.9×10¹⁴ cations/cm²", "family": "thinner and thicker dipole layers between amorphous silica and largely crystalline hafnia", "design": {"dopant": "Nb", "codopant": "Tm", "share": 50, "cations": 12}, "added_cations_1e14_per_cm2": {"Nb": 5.44, "Tm": 5.44}, "method": "Learned potentials made this structure. NEP89 quenched the two films, and PET-MAD relaxed them, and then, with every mass set to 25 u, melted the middle of the stack at 5000 K, held it at 3200 K for 4.5 ps, cooled it to 1400 K in 9 ps and then to 100 K, and relaxed it. r²SCAN in our DFT code at 500 eV (PAW, Γ point, dipole correction) then relaxed it for up to 12 steps, towards 0.12 eV/Å. Atoms tagged 0 stayed where the potentials put them, and those tagged 2 moved as one body. The undoped stacks' and crystalline oxides' values were calculated beforehand in our DFT code, with the same PAW files. A threshold shift is the vacuum step of a blank, which is the same stack with a layer of HfO₂, less this stack's. The learned potential is poor for open 4f shells, so it melted Lu in place of Tm, and only the DFT relaxation tells the two apart. There Tm is trivalent, with its 4f electrons held in the core, so their levels are left out of the gap. The blank's layer has as many cations as this one. What HSE06 adds to the blank is taken from a blank with eight. No cell was tested for whether bonds still join the silica to the hafnia.", "check_against_measurements": "At this dose the method failed its check. With La, Al and Y, mean shifts from the blank were 0.37 V off, where predicting no shift gives 0.29, though the three came out in the measured order. From the stack with no layer, which wasn't the check's zero, they were 0.20 V off. The measured values were interpolated or scaled from other doses, and the other elements and quantities are unchecked at this one. No measured shift was compared for Nb. No measured shift was compared for Tm.", "limits": "There is no silicon channel, gate metal or fixed charge, and the layer was put at the interface by hand. The potentials have no explicit long-range electrostatics. PET-MAD's energies favour large dipoles more than r²SCAN's do, so it probably exaggerates differences between layers. The slab's free faces can set its gap. The melt's height is fixed by an assumed volume for each oxide, which the added thickness mostly repeats.", "note": "This is one small glass. Its step scatters from glass to glass by 0.6 to 1.2 V, depending on the layer, so only the mean of many is a prediction. A state's shares are as our DFT code divides it among the atoms, and another division would give other shares.", "caution": "Some of these results are doubtful; see the notes after them.", "zero_of_the_shifts": "The blank only adds HfO₂ to HfO₂, which should shift nothing, yet its vacuum step lies 0.41 ± 0.05 V from that of the stack with no layer, for an unknown cause. So the zero of these shifts is unsure by about that much, and those from the blank were mostly more negative than the measured ones. This layer's mean shift is negative from the blank and positive from the stack with no layer, so the calculation doesn't show which way it moves a threshold.", "threshold_shift_of_all_cells_V": {"mean": -0.107, "standard_error": 0.078, "cells": 128, "mean_from_the_stack_with_no_layer": 0.303}, "r2SCAN": {"vacuum_step_hafnia_less_silica_eV": -1.191, "slab_gap_eV": 2.745, "highest_filled_state_shares": {"O": 0.94, "Si": 0.0, "Hf": 0.06, "Nb": 0.0, "Tm": 0.0}, "lowest_empty_state_shares": {"O": 0.32, "Si": 0.0, "Hf": 0.01, "Nb": 0.64, "Tm": 0.02}, "threshold_shift_V": 0.447, "largest_force_left_eV_per_angstrom": 1.385, "dopants": {"Nb": {"effective_coordination_number": 5.01, "oxygen_bond_angstrom": 1.957, "share_of_its_oxygens_on_Si": 0.07, "share_of_its_oxygens_on_Hf": 0.57}, "Tm": {"effective_coordination_number": 5.2, "oxygen_bond_angstrom": 2.214, "share_of_its_oxygens_on_Si": 0.34, "share_of_its_oxygens_on_Hf": 0.31}}, "Si_O_Si_bridges": 43, "oxygens_on_one_Si": 10, "O_O_bonds": 0}, "structure_from_the_learned_potentials": {"cell_angstrom": [10.5, 10.5, 31.0], "elements": "O O O Si O Si O Si O O O Si Si O Si O Si O O Si O O O Si Si O O O Si Si O Si O Si O Si O Si O Si O O Si O Si O O O O Si O O O O O O O O O O Si O Si O Si O O O O O Si O Hf Hf O Hf O O O O O O Hf O Hf Hf O Hf O Hf O O O O O Hf Hf Hf O O Hf O Hf O O O O Hf Hf O O O Hf O O O Hf O O Hf O O O Hf O O O O O O Hf O Hf O O O Hf O O Hf O O Hf O O O Nb O O O O O O Nb O Tm Tm O O Tm O O Nb O O O Nb O Nb Nb Tm O O O O O Tm Tm O O", "tags": "111010011010001111101001000000111001010101100100101101010011110010001110222112122122121111221112111212121121212122121122212221212111212212121221111111111111111111111111111111111111", "positions_angstrom": [[2.506, 5.8, 10.0], [4.258, 0.754, 15.461], [4.387, 0.603, 9.897], [3.048, 6.274, 8.543], [5.763, 5.694, 9.812], [3.704, 4.766, 6.078], [3.866, 1.414, 7.588], [1.726, 9.052, 15.113], [0.218, 8.492, 12.06], [5.513, 8.206, 5.463], [6.246, 4.579, 12.104], [8.765, 9.824, 6.396], [5.03, 0.634, 8.405], [2.208, 0.648, 5.639], [0.24, 7.224, 13.11], [4.284, 7.289, 17.974], [5.628, 7.167, 9.112], [8.118, 9.062, 11.654], [8.413, 1.599, 10.0], [8.962, 6.721, 6.587], [3.556, 5.063, 12.331], [8.94, 5.704, 7.867], [10.147, 10.12, 5.551], [2.625, 6.181, 11.544], [7.987, 1.631, 8.382], [7.657, 6.452, 5.616], [0.04, 3.918, 9.024], [5.44, 9.821, 7.514], [5.764, 9.775, 5.907], [8.961, 4.293, 8.663], [1.934, 10.25, 14.041], [7.034, 7.886, 11.632], [0.36, 1.362, 8.951], [3.611, 1.467, 5.988], [2.461, 5.691, 5.475], [4.79, 3.896, 12.326], [8.666, 0.412, 7.586], [9.173, 1.852, 11.442], [1.766, 6.825, 7.722], [0.694, 10.288, 9.117], [6.324, 6.992, 7.661], [8.038, 4.316, 9.994], [3.572, 1.799, 10.7], [6.371, 1.542, 8.455], [6.106, 6.777, 6.055], [9.84, 0.415, 11.912], [8.414, 3.063, 7.733], [5.112, 5.533, 5.652], [1.851, 10.056, 10.173], [1.471, 6.856, 6.113], [6.108, 8.194, 10.294], [9.907, 9.436, 9.702], [4.819, 0.511, 5.311], [1.161, 6.03, 12.4], [8.879, 8.308, 6.992], [4.632, 2.98, 11.008], [3.632, 4.993, 7.698], [3.628, 3.132, 5.665], [3.179, 7.616, 11.948], [0.056, 2.713, 11.245], [9.604, 9.467, 11.283], [6.466, 7.746, 13.139], [1.202, 9.896, 6.058], [1.726, 8.403, 5.578], [6.965, 5.199, 10.799], [1.096, 9.805, 7.662], [4.09, 7.516, 8.741], [7.354, 10.024, 5.579], [8.349, 2.475, 12.644], [2.368, 2.614, 9.953], [0.761, 2.684, 9.787], [10.402, 6.494, 5.845], [4.116, 9.371, 25.255], [9.373, 9.366, 25.267], [5.263, 0.618, 25.689], [8.386, 9.348, 21.551], [4.353, 0.612, 21.922], [0.337, 2.366, 23.87], [1.452, 0.181, 18.38], [5.589, 5.87, 23.87], [5.259, 4.121, 25.684], [4.291, 7.538, 21.609], [4.112, 5.868, 25.254], [8.119, 2.367, 23.684], [0.388, 0.734, 20.095], [1.454, 0.618, 24.152], [7.212, 7.797, 18.535], [7.548, 7.211, 14.759], [1.733, 7.726, 18.755], [8.334, 2.344, 21.554], [0.34, 9.368, 23.872], [8.114, 5.87, 23.683], [6.819, 5.716, 20.048], [4.306, 4.058, 21.807], [1.457, 1.972, 16.368], [1.449, 7.617, 24.148], [8.194, 5.968, 21.568], [5.709, 0.634, 20.313], [5.81, 0.533, 17.972], [2.823, 0.623, 25.627], [3.128, 2.282, 21.521], [0.016, 7.613, 25.682], [2.638, 5.971, 18.408], [5.259, 7.619, 25.685], [6.694, 2.6, 15.804], [9.499, 7.556, 21.857], [8.077, 0.619, 25.645], [3.362, 9.311, 21.641], [4.114, 2.368, 25.257], [4.452, 2.298, 19.931], [2.862, 5.865, 23.665], [1.786, 0.395, 21.668], [1.45, 4.116, 24.149], [2.868, 9.379, 23.667], [2.975, 8.71, 16.004], [5.594, 9.371, 23.875], [5.706, 3.952, 20.286], [7.082, 7.655, 22.057], [2.82, 4.12, 25.623], [9.371, 2.364, 25.266], [0.334, 5.865, 23.866], [1.794, 5.738, 20.3], [8.074, 7.619, 25.64], [6.704, 4.119, 24.166], [0.016, 4.115, 25.684], [9.535, 4.101, 21.844], [2.867, 2.366, 23.666], [1.186, 4.312, 18.331], [2.82, 7.62, 25.617], [9.487, 0.658, 21.668], [0.425, 7.462, 20.443], [6.974, 2.344, 20.041], [9.368, 5.864, 25.266], [9.929, 4.087, 15.9], [8.073, 4.118, 25.64], [8.123, 9.376, 23.684], [3.337, 5.849, 21.63], [0.02, 0.616, 25.687], [2.114, 5.656, 16.448], [6.709, 0.62, 24.169], [9.799, 5.766, 20.048], [5.593, 2.369, 23.876], [6.704, 7.62, 24.167], [7.276, 9.865, 19.949], [0.41, 9.376, 16.023], [4.662, 5.587, 15.032], [1.119, 3.882, 16.434], [6.551, 6.448, 16.478], [1.76, 7.793, 21.928], [1.956, 3.834, 14.615], [1.677, 4.036, 22.044], [9.462, 1.308, 15.518], [6.965, 0.662, 22.058], [5.225, 1.734, 16.608], [4.146, 9.744, 19.807], [8.497, 2.996, 14.623], [2.418, 9.573, 12.026], [7.758, 8.779, 15.827], [4.24, 3.274, 16.646], [2.73, 5.791, 14.435], [3.114, 1.155, 12.125], [1.66, 2.469, 20.16], [0.093, 0.582, 16.769], [6.97, 4.096, 21.994], [4.616, 3.102, 13.694], [4.241, 5.396, 19.61], [5.91, 4.621, 15.92], [9.341, 0.447, 18.122], [0.411, 4.062, 20.494], [5.98, 6.504, 18.406], [3.044, 9.241, 18.048], [9.356, 6.914, 13.811], [10.121, 9.266, 20.116], [9.767, 2.544, 19.94], [1.365, 7.66, 14.254], [7.806, 6.498, 11.272], [2.894, 1.88, 14.207], [7.597, 9.708, 17.779], [6.065, 4.537, 17.908], [7.392, 4.907, 14.769]]}, "structure_after_r2SCAN": {"cell_angstrom": [10.5, 10.5, 31.0], "elements": "O O O Si O Si O Si O O O Si Si O Si O Si O O Si O O O Si Si O O O Si Si O Si O Si O Si O Si O Si O O Si O Si O O O O Si O O O O O O O O O O Si O Si O Si O O O O O Si O Hf Hf O Hf O O O O O O Hf O Hf Hf O Hf O Hf O O O O O Hf Hf Hf O O Hf O Hf O O O O Hf Hf O O O Hf O O O Hf O O Hf O O O Hf O O O O O O Hf O Hf O O O Hf O O Hf O O Hf O O O Nb O O O O O O Nb O Tm Tm O O Tm O O Nb O O O Nb O Nb Nb Tm O O O O O Tm Tm O O", "tags": "111010011010001111101001000000111001010101100100101101010011110010001110222112122122121111221112111212121121212122121122212221212111212212121221111111111111111111111111111111111111", "positions_angstrom": [[2.542, 5.78, 9.986], [4.11, 0.448, 16.195], [4.39, 0.62, 9.906], [3.048, 6.274, 8.543], [5.747, 5.709, 9.778], [3.704, 4.766, 6.078], [3.866, 1.414, 7.588], [1.72, 8.66, 15.008], [0.128, 8.307, 11.968], [5.513, 8.206, 5.463], [6.289, 4.683, 12.05], [8.765, 9.824, 6.396], [5.03, 0.634, 8.405], [2.208, 0.648, 5.639], [0.101, 6.954, 12.92], [4.563, 6.856, 17.615], [5.621, 7.183, 9.093], [8.098, 9.139, 11.588], [8.436, 1.536, 9.978], [8.962, 6.721, 6.587], [3.567, 4.961, 12.316], [8.94, 5.704, 7.867], [10.147, 10.12, 5.551], [2.587, 6.059, 11.55], [7.987, 1.631, 8.382], [7.657, 6.452, 5.616], [0.04, 3.918, 9.024], [5.44, 9.821, 7.514], [5.764, 9.775, 5.907], [8.961, 4.293, 8.663], [1.928, 10.027, 14.164], [7.044, 7.935, 11.519], [0.431, 1.364, 8.985], [3.611, 1.467, 5.988], [2.461, 5.691, 5.475], [4.885, 3.922, 12.34], [8.666, 0.412, 7.586], [9.199, 1.719, 11.423], [1.766, 6.825, 7.722], [0.75, 10.281, 9.133], [6.324, 6.992, 7.661], [8.033, 4.293, 9.986], [3.604, 1.75, 10.826], [6.371, 1.542, 8.455], [6.106, 6.777, 6.055], [10.014, 0.321, 11.825], [8.414, 3.063, 7.733], [5.112, 5.533, 5.652], [1.91, 10.036, 10.187], [1.471, 6.856, 6.113], [6.086, 8.261, 10.218], [9.957, 9.398, 9.64], [4.819, 0.511, 5.311], [1.065, 5.826, 12.203], [8.879, 8.308, 6.992], [4.716, 2.895, 11.118], [3.632, 4.993, 7.698], [3.628, 3.132, 5.665], [3.077, 7.479, 12.126], [-0.02, 2.715, 11.246], [9.623, 9.387, 11.214], [6.418, 7.653, 12.971], [1.202, 9.896, 6.058], [1.726, 8.403, 5.578], [6.991, 5.26, 10.725], [1.096, 9.805, 7.662], [4.09, 7.516, 8.741], [7.354, 10.024, 5.579], [8.318, 2.15, 12.658], [2.374, 2.601, 10.146], [0.774, 2.698, 9.833], [10.402, 6.494, 5.845], [4.483, 8.94, 24.956], [9.74, 8.935, 24.968], [5.63, 0.187, 25.39], [8.787, 8.926, 21.28], [4.717, 0.224, 21.58], [0.704, 1.935, 23.571], [1.862, -0.134, 18.103], [5.956, 5.439, 23.571], [5.626, 3.69, 25.385], [4.673, 7.151, 21.386], [4.479, 5.437, 24.955], [8.486, 1.935, 23.385], [0.734, 0.346, 19.823], [1.821, 0.187, 23.853], [7.311, 7.473, 18.248], [7.427, 6.796, 14.518], [2.147, 7.418, 18.545], [8.703, 1.942, 21.286], [0.707, 8.937, 23.573], [8.481, 5.439, 23.384], [7.284, 5.152, 19.609], [4.637, 3.583, 21.465], [1.54, 1.784, 16.064], [1.816, 7.186, 23.849], [8.559, 5.534, 21.25], [6.12, 0.169, 20.027], [6.276, 0.162, 17.917], [3.19, 0.192, 25.328], [3.478, 1.851, 21.19], [0.383, 7.182, 25.383], [2.958, 5.634, 18.17], [5.626, 7.188, 25.386], [6.531, 2.022, 15.78], [9.876, 7.122, 21.596], [8.444, 0.188, 25.346], [3.711, 8.902, 21.332], [4.48, 1.937, 24.958], [4.791, 1.864, 19.41], [3.229, 5.434, 23.366], [2.15, 0.004, 21.398], [1.817, 3.685, 23.851], [3.235, 8.948, 23.368], [3.085, 7.984, 15.536], [5.961, 8.94, 23.576], [6.054, 3.526, 19.985], [7.447, 7.2, 21.725], [3.186, 3.688, 25.324], [9.738, 1.933, 24.968], [0.701, 5.434, 23.568], [2.169, 5.349, 20.042], [8.441, 7.188, 25.341], [7.071, 3.688, 23.867], [0.383, 3.684, 25.385], [9.881, 3.722, 21.567], [3.233, 1.935, 23.367], [1.459, 3.951, 18.107], [3.187, 7.189, 25.318], [9.862, 0.267, 21.401], [0.802, 7.061, 20.179], [7.314, 1.92, 19.812], [9.735, 5.433, 24.967], [9.942, 3.716, 15.761], [8.44, 3.686, 25.341], [8.49, 8.945, 23.385], [3.716, 5.472, 21.361], [0.387, 0.184, 25.388], [2.142, 5.499, 16.298], [7.075, 0.188, 23.87], [10.173, 5.374, 19.755], [5.96, 1.937, 23.577], [7.07, 7.188, 23.868], [7.705, 9.413, 19.688], [0.632, 8.922, 16.178], [4.977, 5.761, 14.784], [1.193, 3.717, 16.181], [6.89, 5.837, 16.339], [2.148, 7.356, 21.656], [2.1, 3.776, 14.456], [2.025, 3.606, 21.742], [9.489, 0.718, 15.52], [7.346, 0.212, 21.775], [5.206, 1.639, 17.073], [4.472, 9.296, 19.485], [8.444, 2.441, 14.7], [2.366, 9.506, 12.08], [7.821, 8.29, 15.574], [4.046, 3.118, 16.245], [2.941, 5.964, 14.418], [3.235, 1.051, 12.271], [2.025, 2.069, 19.84], [0.391, 0.259, 16.644], [7.308, 3.71, 21.7], [4.894, 3.185, 13.788], [4.639, 5.089, 19.386], [5.795, 4.21, 15.543], [9.748, 0.159, 18.09], [0.774, 3.664, 20.203], [6.266, 6.042, 18.12], [3.449, 8.897, 17.633], [9.198, 6.517, 13.521], [10.501, 8.861, 19.877], [10.119, 2.165, 19.691], [1.102, 7.395, 14.143], [7.857, 6.59, 11.05], [3.154, 1.836, 14.513], [7.964, 9.369, 17.499], [6.057, 3.891, 17.553], [7.34, 4.298, 14.52]]}, "notes_on_the_results": {"known_limit": "Where our DFT code holds a lanthanide's 4f shell in the core, it uses pslibrary's PAW files with an added f projector. That projector was set by agreement with VASP, so a repeat in VASP isn't wholly independent. "}, "run_times": ["melt and quench of 2 cells with the learned potential PET-MAD, 64 runs (180 atoms): 2,581 to 5,042 s each on 4 vCPUs (AMD EPYC, Intel Xeon).", "r²SCAN relaxation in our DFT code, 128 runs (180 atoms): 157 to 736 s each on 16 vCPUs (AMD EPYC, Intel Xeon).", "HSE06 single point in our DFT code, 4 runs (180 atoms): 952 to 1,019 s each on 16 vCPUs (AMD EPYC)."]}